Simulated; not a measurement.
{"formula": "K2EuIO6", "space_group": "Fm-3m", "property": "orbital make-up of the electronic states", "method": {"name": "r²SCAN, with Löwdin's projections of the states", "program": "our DFT code", "known_error": "In our tests on 61 crystals, our DFT code and VASP agreed within 0.05 eV on a centre and 1 point on a share nine times in ten, but another choice of orbitals often changes a share by 10 to 60% of itself, and typically moves a centre by 0.1 eV, or by 0.3 for an early metal's d and 0.7 for a metal's p."}, "notes": ["Our DFT code projects the states on free atoms' orbitals, made orthogonal by Löwdin's method, and our own script averages over energy, so counts and shares are approximate.", "A shell's centre is the mean energy of the middle 80% of its filled states, over all its element's atoms, and its marks are the means around their 10% and 90% points. Its count includes its share of the bonds, so a formally empty shell has one too.", "What a shell has below the lowest energy that is counted, as in the 2s bands of N, O and F, is left out, so its count can be short.", "Energies are from the valence-band top, and states are counted down to −12 eV, or −17 for K 3p. A shell may have gaps between its marks, so its centre is a mean and needn't be a level. Weight in a distant band can pull a mark far out, and the centre too.", "The shares of the highest filled and the lowest empty state are means over any states that are degenerate with them. Those within 0.3 eV can differ, since a flatter band nearby can outweigh that state.", "The rest of the states lies in shells that aren't named, such as most elements' outer s, or in no orbital, as between the atoms. Most metals' empty p shells aren't projected on, so their neighbours' counts and shares take in part of that weight.", "The d shell of Eu is wide enough to take in part of the neighbours' states, so its weight in the filled states can be too high.", "These states are calculated without spin–orbit coupling, which would split Eu 4f and I 5p.", "The remaining notes are on the crystal's structure and ground state.", "r²SCAN puts Eu's filled 4f levels too high, which narrows the gap of a compound of divalent Eu or closes it, and its volume can be 5% too small. It also binds trivalent Eu too weakly, by about 0.6 eV for each Eu atom beyond its usual error, in our test against measurement.", "Beside the open 4f shell of trivalent Ce, Eu or Yb, the gap in r²SCAN usually opens at the 4f levels, and was 4 to 8 times too narrow in our tests on five oxides.", "r²SCAN can choose the wrong magnetic order, or give one to a crystal that really has none."], "caution": "The crystal's structure or ground state is in some doubt; see the notes after the results.", "structure": {"cell": {"a": 8.326}, "sites": [["K", "8c", 0.25, 0.25, 0.25], ["Eu", "4a", 0, 0, 0], ["I", "4b", 0.5, 0.5, 0.5], ["O", "24e", 0.2741, 0, 0]], "relaxed_in": "r²SCAN", "starting_structure": "a guess, made by putting other elements into another crystal's structure, and relaxing or resizing it with learned potentials"}, "values": {"filled_shells": {"K 3p": {"electrons_per_atom": 6.0, "centre_eV": -11.57, "lower_mark_eV": -11.6, "upper_mark_eV": -11.5}, "Eu 5d": {"electrons_per_atom": 1.3, "centre_eV": -3.17, "lower_mark_eV": -8.6, "upper_mark_eV": -1.3}, "Eu 4f": {"electrons_per_atom": 6.2, "centre_eV": -1.1, "lower_mark_eV": -2.1, "upper_mark_eV": -0.4}, "I 5p": {"electrons_per_atom": 1.4, "centre_eV": -6.06, "lower_mark_eV": -6.4, "upper_mark_eV": -5.6}, "O 2p": {"electrons_per_atom": 5.0, "centre_eV": -2.16, "lower_mark_eV": -5.4, "upper_mark_eV": -0.5}}, "shares_within_0.3_eV_of_the_valence_band_top_percent": {"O 2p": 82, "Eu 4f": 16, "the rest": 1}, "shares_within_0.3_eV_of_the_conduction_band_bottom_percent": {"Eu 4f": 88, "O 2p": 10, "the rest": 2}, "shares_of_the_highest_filled_state_percent": {"O 2p": 62, "Eu 4f": 37, "the rest": 2}, "shares_of_the_lowest_empty_state_percent": {"Eu 4f": 95, "O 2p": 2, "the rest": 3}, "other_spins_edge_below_the_valence_band_top_eV": 0.13, "other_spins_edge_above_the_conduction_band_bottom_eV": 2.96, "top_and_bottom_have_opposite_spins": false}, "ground_state": {"method": "r²SCAN", "program": "our DFT code", "energy_above_hull_meV_per_atom": 0, "magnetic_order": "ferromagnetic", "kind_of_order_is_decided_in_this_method": false}, "notes_on_the_results": {"notes": ["The highest energy at which K 3p holds most of the states is −11.48 eV, and the next band begins 0.55 eV above that.", "The remaining notes are on the crystal's structure and ground state.", "Its Eu has a moment of about 6 μB, which marks it as trivalent, or nearly so. The real trivalent ion has no moment in its ground state, since its orbital moment, which is left out here, cancels its spin. r²SCAN also puts its one empty majority-spin 4f level at or just above the Fermi level, which closes any real gap or makes it far too narrow.", "The magnetic order is undecided, since the lowest states are too close to rank with confidence."]}, "run_times": {"this_property": ["Our DFT code, r²SCAN single point with density of states (10 atoms, 6×6×6 k-mesh, 12×12×12 k-mesh for the density of states, spin-polarised): 37 s on 16 vCPUs (Intel Xeon)."]}}